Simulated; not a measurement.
{"formula": "Sr2CuO2Br2", "space_group": "I4/mmm", "property": "the electronic and static permittivities, Born charges and optical vibrations at Γ", "method": {"name": "the dielectric response, starting from the crystal as relaxed in r²SCAN+rVV10", "program": "our DFT code", "run_in": "PBEsol+U", "as_run": ["Perturbation theory here doesn't take r²SCAN+rVV10 with spin, so the crystal was relaxed again in PBEsol+U, with a U of 7 eV on Cu. Its cell is then 0.2% smaller, and its gap on the k-mesh is 0.78 eV."], "by_quantity": ["birefringence: PBEsol+U, of the electrons alone, at long wavelengths, on the crystal relaxed again in that, with a U of 7 eV on Cu; in size", "electronic permittivity, static permittivity: PBEsol+U, on the crystal relaxed again in that, with a U of 7 eV on Cu", "refractive index: PBEsol+U, of the electrons alone, at long wavelengths, on the crystal relaxed again in that, with a U of 7 eV on Cu"], "in_general": "Perturbation theory gives the electronic permittivity and Born charges, without dispersion corrections. Where it can't take the ground state's functional, the crystal is relaxed in another. Harmonic vibrations give the ions' part. Against measurements, r²SCAN's electronic permittivity was typically 5% off (HSE06's 2%), at worst 31% high or 66% low, and the top frequency 3%. Across 120 crystals, r²SCAN's static permittivity was typically 4% off below 20, and 21% above. Our DFT code gives the electrons' response and force constants. A repeat uses VASP. Our own scripts take slopes where VASP gives only forces or Berry phases, impose symmetry and sum rules, find the modes, and apply Gonze and Lee's formulas.", "caveats": ["In our tests on other crystals, without a U, PBEsol's electronic permittivity was typically 10% above measurement, and more at narrow gaps."]}, "notes": ["Our DFT code calculated the response to a field and the vibrations at Γ by perturbation theory in PBEsol+U, for the relaxed crystal, in its magnetic order and averaged over that order's domains."], "values": {"electronic_permittivity": 5.35, "static_permittivity": 10.5, "refractive_index": 2.313, "birefringence": 0.421, "lowest_optical_vibration_at_Γ_in_cm⁻¹": 71, "highest_vibration_at_Γ_without_the_longitudinal_shift_in_cm⁻¹": 500, "highest_vibration_at_Γ_with_the_longitudinal_shift_in_cm⁻¹": 542}, "structure": {"cell": {"a": 3.97, "c": 17.254}, "sites": [["Sr", "4e", 0, 0, 0.4034], ["Cu", "2a", 0, 0, 0], ["O", "4c", 0, 0.5, 0], ["Br", "4e", 0, 0, 0.1776]], "relaxed_in": "r²SCAN+rVV10", "starting_structure": "a calculated one from the Materials Project"}, "notes_on_the_results": {"notes": ["Perturbation theory here doesn't take r²SCAN+rVV10 with spin, so the crystal was relaxed again in PBEsol+U, with a U of 7 eV on Cu. Its cell is then 0.2% smaller, and its gap on the k-mesh is 0.78 eV. In our tests on other crystals, without a U, PBEsol's electronic permittivity was typically 10% above measurement, and more at narrow gaps.", "Electronic permittivity ε∞, with the ions held: 5.98 in the plane of a and b and 4.10 along c, with a mean of 5.35. Well below the gap and above the vibrations, the mean gives a refractive index of 2.313, and the birefringence is 0.421, with the lower index for a field along c.", "Born charges in e, as means over directions: Sr +2.45, Cu +2.12 (principal values +1.11, +2.62 and +2.62), O −2.27 (principal values −3.29, −1.85 and −1.66), Br −1.24.", "Static permittivity, with the ions free and the cell held: 11.2 in the plane of a and b and 9.24 along c, with a mean of 10.5. Of the 5.20 that the ions add to the mean, 1.25 comes from the vibration at 164 cm⁻¹ (kinetic energy 47% Sr and 40% Cu), 1.12 from that at 100 cm⁻¹ (59% Br, 25% Cu and 15% Sr) and 0.97 from that at 313 cm⁻¹ (86% O and 13% Cu). The polar vibrations' mean frequency, weighted by what each adds and taken over inverse squares, is 146 cm⁻¹.", "Optical vibrations at Γ, without the longitudinal shift, in cm⁻¹: 71 (×2), 100*, 104, 106* (×2), 130*, 133 (×2), 164* (×2), 197, 230, 313* (×2), 344*, 500* (×2). Those marked * are infrared-active. The lowest one's kinetic energy is 62% Br and 38% Sr, and the highest one's 89% O and 11% Cu. With the field that a long polar wave brings, the highest frequency in any direction is 542 cm⁻¹."]}, "run_times": {"this_calculation": ["Our DFT code, PBEsol+U single point, 5 runs (14 atoms, spin-polarised): from 5 s (24 k-points, light settings) to 52 s (192 k-points) on 4 vCPUs (AMD EPYC), summing to 94 s.", "Our DFT code, PBEsol+U search for the lowest filling of the orbitals, 2 runs (14 atoms, 15 k-points, spin-polarised, light settings): 4 to 5 s each on 4 vCPUs (AMD EPYC).", "Our DFT code, PBEsol+U relaxation, 2 runs (14 atoms, spin-polarised): 34 s (75 k-points, 7 steps) and 67 s (189 k-points, 2 steps) on 16 vCPUs (AMD EPYC).", "Our DFT code, PBEsol+U single point with band energies, 2 runs (14 atoms, 189 k-points, spin-polarised): 15 s (bands at 35 k-points) and 40 s (bands at 101 k-points) on 16 vCPUs (AMD EPYC).", "Our DFT code, PBEsol+U DFPT Γ-point phonons, permittivity and Born charges with their ground state (14 atoms, 120 k-points, 640-point k-mesh for the field's response in a reduced basis, spin-polarised): 33 min on 16 vCPUs (AMD EPYC).", "Together these used 9.5 vCPU-hours."]}}